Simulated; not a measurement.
{"formula": "Ta2PdSe2S4", "space_group": "C2/m", "property": "lattice thermal conductivity", "of": {"temperature_K": 600}, "method": {"name": "the phonons' Boltzmann equation with three-phonon, four-phonon and isotope scattering but none by electrons, and wave-like tunnelling between branches, on forces from r²SCAN+rVV10", "program": "The DFT code, phono3py 4.13 and FourPhonon 1.3, with our own scripts for the force constants", "known_error": "In our test on six metals, against the lattice's part in published calculations that have the electrons' scattering, three came within 15% and three were about 2 to 4 times too high, and four carbides and nitrides that we checked for their high values were 4 to 9 times too high."}, "notes": ["Se and S are ordered here on sites with like surroundings, over which a real sample may mix them at random. The conductivity is the ordered model's. Scattering by disorder is left out, so the disordered alloy's may be several times lower, above all where it mixes unlike masses.", "The conductivity is a mean over directions, for the perfect lattice as it is at 0 K, whether or not that survives to this temperature.", "The force constants were fitted to the forces in 158 randomly displaced supercells, without the long-range forces of Born charges, which need a gap.", "Across weak bonds the value is the least sure: in three layered crystals, other random supercells moved it by 11 to 24%, and the ratio of the best direction to the worst by up to 37%.", "The strongest bonds set the cubic forces' share, which says little of a loosely held atom.", "The carriers' medians are weighted by the heat that each mode carries, and that of the free path needn't be the product of the other two. These medians follow whichever modes still carry the heat, so more scattering can raise them.", "The carriers' speed along a direction is only its part that way, and the figures that name no direction are of the mean.", "Branches are counted from the lowest at each wavevector.", "The phonons' mesh has 950 wavevectors, and a listed mode's share of the heat is that of all its equivalent wavevectors together. The modes nearest Γ also stand for the longer waves that the mesh misses, so their shares, and those of the lowest frequencies, depend on the mesh.", "Tunnelling between branches is in the conductivity, and is left out of the shares of the heat and of the medians.", "An element's sites are numbered in the order in which the structure lists them.", "The heat capacity and the diffusivity too are the vibrations' alone.", "The supercells' electrons are smeared by 0.2 eV, which weakens any anomaly that comes from the Fermi surface.", "Wavevectors q are in the reciprocal axes of the conventional cell.", "The values leave out spin–orbit coupling."], "structure": {"cell": {"a": 12.204, "b": 3.308, "c": 10.013, "beta": 114.87}, "sites": [["Pd", "2a", 0, 0, 0], ["Ta", "4i", 0.3171, 0, 0.705], ["Se", "4i", 0.0041, 0, 0.2476], ["S", "4i", 0.2097, 0, 0.1269], ["S", "4i", 0.3336, 0, 0.4544]], "relaxed_in": "r²SCAN+rVV10", "starting_structure": "a calculated one, made by putting other elements into a structure from the Materials Project or the Crystallography Open Database and relaxing it with the learned potential PET-OMat"}, "values": {"conductivity_W_per_m_K": 7.4, "conductivity_by_axis_W_per_m_K": {"a": 1.2, "b": 14, "c": 5.2}, "principal_conductivities_W_per_m_K": [0.91, 7.6, 14], "isotopically_pure_conductivity_W_per_m_K": 7.5, "conductivity_in_100_nm_grains_W_per_m_K": 4.7, "conductivity_by_axis_within_one_100_nm_grain_W_per_m_K": {"a": 0.65, "b": 9.6, "c": 2.9}, "frequency_below_which_heat_is_carried_in_100_nm_grains_cm-1": {"50%": 59, "90%": 152}, "percent_of_heat_by_the_lowest_three_branches_in_100_nm_grains": 58, "lattice_thermal_diffusivity_mm2_per_s": 3.8, "isochoric_heat_capacity_MJ_per_m3_K": 1.98, "heat_carriers": {"median_free_path_nm": 54, "median_speed_km_per_s": 2.8, "median_lifetime_ps": 17, "percent_of_heat_capacity_that_carries_half_the_heat": 1.4}, "heat_carriers_along_the_best_direction": {"median_speed_km_per_s": 2.8, "median_lifetime_ps": 13, "percent_of_heat_capacity_that_carries_half_the_heat": 1.4}, "heat_carriers_along_the_worst_direction": {"median_speed_km_per_s": 1.1, "median_lifetime_ps": 40, "percent_of_heat_capacity_that_carries_half_the_heat": 0.15}, "frequency_below_which_heat_is_carried_cm-1": {"50%": 46, "90%": 126}, "percent_of_heat_by_frequency_cm-1": {"0 to 20": 9, "20 to 40": 36, "40 to 60": 20, "60 to 80": 13, "80 to 100": 5, "100 to 120": 5, "120 to 140": 4, "140 to 160": 3, "160 to 180": 1, "over 180": 5}, "percent_of_heat_by_branch": {"1": 16, "2": 25, "3": 28, "4": 7, "5": 5, "6": 4, "7 to 27": 15}, "modes_that_carry_the_most_heat": [{"branch": 3, "at": "q = (1/5, 0, 0)", "equivalent_wavevectors": 2, "frequency_cm-1": 20, "speed_km_per_s": 4.4, "lifetime_ps": 120, "percent_of_heat": 2.8}, {"branch": 3, "at": "q = (1/5, 1/19, 0)", "equivalent_wavevectors": 4, "frequency_cm-1": 30, "speed_km_per_s": 4.8, "lifetime_ps": 50, "percent_of_heat": 2.4}, {"branch": 3, "at": "q = (1/5, 0, −1/5)", "equivalent_wavevectors": 2, "frequency_cm-1": 21, "speed_km_per_s": 4.2, "lifetime_ps": 88, "percent_of_heat": 2.2}, {"branch": 3, "at": "q = (1/5, 1/19, −1/5)", "equivalent_wavevectors": 4, "frequency_cm-1": 31, "speed_km_per_s": 4.5, "lifetime_ps": 42, "percent_of_heat": 1.9}, {"branch": 2, "at": "q = (1/5, 1/19, 0)", "equivalent_wavevectors": 4, "frequency_cm-1": 20, "speed_km_per_s": 3.7, "lifetime_ps": 64, "percent_of_heat": 1.9}, {"branch": 2, "at": "q = (1/5, 1/19, −1/5)", "equivalent_wavevectors": 4, "frequency_cm-1": 21, "speed_km_per_s": 3.4, "lifetime_ps": 64, "percent_of_heat": 1.7}, {"branch": 3, "at": "q = (0, 1/19, 0)", "equivalent_wavevectors": 2, "frequency_cm-1": 28, "speed_km_per_s": 5.1, "lifetime_ps": 51, "percent_of_heat": 1.4}, {"branch": 3, "at": "q = (0, 0, 1/5)", "equivalent_wavevectors": 2, "frequency_cm-1": 36, "speed_km_per_s": 4.8, "lifetime_ps": 39, "percent_of_heat": 1.3}], "heat_capacity_weighted_anharmonic_linewidth_percent_of_frequency": 2.2, "cubic_forces_at_classical_thermal_displacements_percent_of_harmonic": 22, "four_phonon_percent_of_heat_carrying_phonons_scattering": 11, "tunnelling_percent_of_conductivity": 2}, "ground_state": {"method": "r²SCAN+rVV10", "program": "dft", "energy_above_hull_meV_per_atom": 0, "magnetic_order": "none"}, "notes_on_the_results": {"notes": ["The direction of the lowest principal value lies 11° from a.", "In r²SCAN+rVV10 the crystal has no gap, or one of under 0.1 eV. Heat that electrons carry, which is most of a good metal's, is left out, and so is their scattering of phonons. In our test, InAs, InSb and black phosphorus, whose calculated gaps are under 0.1 eV, came within 13% of their measured conductivities. Cu, TiC and θ-TaN came within 15% of the lattice's part in published calculations that have that scattering, but W was 4 times as high. Al was about 2 to 3.5 times as high as published even without it. TiN, HfN, TaC and NbC, which were checked for their high values, were 4 to 9 times as high as published lattice parts.", "The conductivity would be 16% higher without four-phonon scattering, and 7% lower in the relaxation-time approximation.", "Our own correction for the longest sound waves, which phono3py's mesh samples poorly, gives 9% of the conductivity.", "The grains' walls are taken to scatter every phonon. The conductivity in grains includes 0.14 W/(m K) of tunnelling, which was calculated again with the walls' scattering added to the modes' widths. The values by axis within one grain include tunnelling.", "By the fitted force constants, the lowest optical mode at Γ is 65 cm⁻¹, moving the atoms mostly along b, with 69% of its kinetic energy on Ta, 16% on S (14% on S1) and 15% on Se; and the lowest mode of the waves that double the cell, at q = (0, 0, 1/2), is 22 cm⁻¹, moving the atoms mostly along b, with 57% of its kinetic energy on Ta, 25% on Se and 18% on S (10% on S2). Under 40 cm⁻¹ the fit can be off by tens of cm⁻¹, and can hide a weak instability. A mode can be low because its atoms are heavy, so these shares needn't show which atom is held most loosely.", "A separate calculation of its harmonic spectrum, by frozen waves, found no imaginary mode at its own wavevectors."]}, "run_times": {"this_property": ["Drawing of randomly displaced supercells: 2 s on 4 vCPUs (Intel Xeon).", "r²SCAN+rVV10 single point, 162 runs: from 12 s (27 atoms, 36 k-points) to 72 s (45 atoms, 60 k-points) on 16 vCPUs, summing to 65 min.", "phono3py and FourPhonon, phonon Boltzmann transport with three-phonon scattering and randomly sampled four-phonon processes, after a fit of force constants to given forces (9 atoms, 950 three-phonon q-points): 6.4 min on 16 vCPUs (AMD EPYC).", "Together these used 19 vCPU-hours."]}}